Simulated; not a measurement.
{"formula": "CaHf2WO8", "space_group": "Cmmm", "property": "electronic permittivity and Born charges", "method": {"name": "HSE06 perturbation theory, with the ions held, on the structure from r²SCAN", "program": "dft", "known_error": "In our tests of HSE06 on 19 crystals without moments, the electronic permittivity was typically 2% from the measured one, and at worst 35% too low."}, "notes": ["The indices and the reflectance, at normal incidence, hold well below the gap and above the vibrations, and the polarisability is by Clausius and Mossotti's relation. A single permittivity is a mean over directions, and the single index and the reflectance follow from the mean electronic permittivity. The principal indices are listed lowest first, and the birefringence is their spread.", "Tensors have x along a and y in the plane of a and b, and a Born tensor is that of the atom at its site's listed position, with a row for each direction of the field. An element's sites are numbered in the structure's order.", "The structure's stability wasn't tested in HSE06.", "The values leave out spin–orbit coupling.", "The remaining notes are on the crystal's structure and ground state.", "The gap in r²SCAN is typically 20 to 30% too narrow, by our tests."], "values": {"electronic_permittivity": 4.37, "refractive_index": 2.09, "principal_refractive_indices": [2.038, 2.11, 2.119], "birefringence": 0.081, "reflectance_below_the_gap": 0.124, "electronic_polarisability_Å3_per_formula_unit": 19.1, "electronic_permittivity_tensor": [[4.49, 0, 0], [0, 4.15, 0], [0, 0, 4.45]], "born_charges_e": [{"site": "Ca", "mean": 2.55, "tensor": [[1.77, 0, 0], [0, 2.78, 0], [0, 0, 3.11]]}, {"site": "Hf", "mean": 5.68, "tensor": [[6.2, 0, 0], [0, 4.65, 0], [0, 0, 6.2]]}, {"site": "W", "mean": 8.08, "tensor": [[8.68, 0, 0], [0, 8.3, 0], [0, 0, 7.26]]}, {"site": "O1", "mean": -2.56, "tensor": [[-1.28, 0, 0], [0, -2.64, 0], [0, 0, -3.75]]}, {"site": "O2", "mean": -2.89, "tensor": [[-1.43, 0, 0], [0, -4.98, 0], [0, 0, -2.26]]}, {"site": "O3", "mean": -2.78, "tensor": [[-4.36, 0, 1.71], [0, -1.29, 0], [1.39, 0, -2.68]]}]}, "structure": {"cell": {"a": 6.773, "b": 6.878, "c": 6.507}, "sites": [["Ca", "2a", 0, 0, 0], ["Hf", "4l", 0, 0.5, 0.2454], ["W", "2d", 0, 0, 0.5], ["O", "4i", 0, 0.3197, 0], ["O", "4j", 0, 0.2875, 0.5], ["O", "8o", 0.1965, 0, 0.2913]], "relaxed_in": "r²SCAN", "starting_structure": "a calculated one from the Alexandria database"}, "ground_state": {"method": "r²SCAN", "program": "dft", "energy_above_hull_meV_per_atom": 117, "magnetic_order": "none"}, "run_times": {"this_property": ["HSE06 single point (12 atoms, 3×3×3 k-mesh): 12 s on 16 vCPUs (Intel Xeon).", "HSE06 DFPT permittivity and Born charges with their ground state (12 atoms, 3×3×3 k-mesh, further k-points of its own for the field's response): 1.8 min on 16 vCPUs (Intel Xeon).", "Together these used 31 vCPU-minutes."]}}